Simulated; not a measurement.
{"molecule": "FeCpEt(CO)", "what": "How carbonyl(cyclopentadienyl)(ethyl)iron ionises, takes up an electron and breaks into ions, in the gas", "formula": "C8H10FeO", "ligands": {"Cp": "cyclopentadienyl", "Et": "ethyl", "CO": "carbonyl"}, "about": "Each species is calculated as one molecule in vacuum, in its lowest form found. Molecules are chosen to fill series, and some have never been made.", "note": "FeCpEt(CO) has 1 further Fe–C contact at a bonding distance (2.14 Å) and 1 further Fe–H contact at a bonding distance (1.66 Å).", "series": ["The ions of FeCp(CO)X, in the gas", "Ions by the loss of Cp from FeCp(CO)X, in the gas", "Ions by the loss of X from FeCp(CO)X, in the gas", "Ions by the loss of CO from FeCp(CO)X, in the gas"], "method": {"program": "PySCF 2.15.1, with density fitting. Our own code converges most of its orbitals, by direct minimisation, moves the atoms, and does some of its sums in a faster order.", "structures": "Relaxed in ωB97X-D3(BJ) and def2-TZVP (def2-SVP on C and H past 12 atoms), with core potentials beyond Kr, and with diffuse s and p functions for an anion. Differences of its forces gave the harmonic vibrations. Hirshfeld's charges and spins rest on spherical, spin-restricted Hartree–Fock atoms in their ground configurations, with fractional fillings.", "search": "A neutral's shapes, conformers and spins were searched with the learned potential OrbMol-v2, and then with DFT. Each ion was relaxed in its likely spins, first in def2-SVP, from the neutral's structure, from forms that the potential proposed and, with up to 8 atoms, from stretched and bent ones. It's the lowest form that any start reached, even if its bonds changed. Other isomers weren't searched for, and may lie lower.", "energies": "Differences of single points on those structures, with all electrons and scalar relativity (X2C), in x2c-TZVPPall with diffuse s, p and d functions (on H, x2c-TZVPall with a diffuse s). Each electronic state is the lowest found in ωB97X-D3(BJ), and the other methods start from it. Open shells are unrestricted, and so is a singlet where that was found to lower it. The main method is ωB97M-V, whose VV10 term is added after convergence, and B2GP-PLYP is a double hybrid. Each species has the spin that is lowest in ωB97M-V, unless all three other functionals put another lower. PBE0, and r²SCAN more so, tend to spread a hole or an extra electron too widely, which makes such ions too stable. An anion counts only if it holds its electron, in ωB97M-V and at its own structure, since the energy of one that doesn't depends on the basis.", "shared_terms": "Every method's value includes the same spin–orbit shift, from two-component X2C with Boettger's screening, in a split-valence basis, with 30% exact and 70% non-collinear Slater exchange, whose spin part is scaled where a transition metal's spin would otherwise change. In tests that scaling itself lowered a state by up to 0.14 eV (2% of an ionisation energy), and which states had it isn't recorded. The shift can also miss much of a degenerate level's lowering, which matters most in small radicals of heavy metals. Adiabatic values and thresholds are for 0 K, with the same unscaled zero-point energies. Vertical ones have none. An affinity is positive where the anion lies below the neutral.", "neutrals_whose_search_was_refined_in_PBE0-D3(BJ)_in_dft": ["FeCpEt(CO)", "Cp", "C2H5", "CO"]}, "checks_against_measurements": ["On 24 measured vertical ionisation energies of transition metals' compounds (d⁰ and d¹⁰ halides and oxides, metallocenes and two carbonyls), ωB97M-V is off by a mean of 0.22 eV (2.3%), which passes the limit of 5% that was set beforehand, as do its trends. It had no case like this one, so this counts as unchecked.", "On 23 measured adiabatic ionisation energies of transition metals' compounds (small oxides, carbonyls, Cp compounds and three monofluorides), ωB97M-V is off by a mean of 0.22 eV (2.9%), which passes the limit of 5% that was set beforehand, as do its trends. It had no case like this one, so this counts as unchecked.", "On 36 measured adiabatic electron affinities of transition metals' compounds (mostly oxides and carbonyls, with only two halides), ωB97M-V is off by a mean of 0.20 eV (9.8%), which passes the limit of 12% that was set beforehand, as do its trends. It had no case like this one, so this counts as unchecked.", "On 14 measured vertical detachment energies (two thirds of them of metal halides' closed-shell anions), ωB97M-V is off by a mean of 0.13 eV (2.7%), but that is too few to judge. It gave no value for 1 more. Its mean signed error is -2.0%, and its largest is 0.22 eV. Its differences between related molecules are 17% off, and 5 of the 5 that are clearly not zero have the right sign. The other methods' mean errors are PBE0-D3(BJ) 11.1% on 14, r²SCAN-D4 15.0% on 14, B2GP-PLYP-D3(BJ) 5.4% on 14, CCSD(T) 1.2% on 14.", "On 16 measured thresholds of dissociative ionisation (of halomethanes, three hydrides and three carbonyls), ωB97M-V is off by a mean of 0.25 eV (2.1%), which passes the limit of 3% that was set beforehand, as do its trends. It had no case like this one, so this counts as unchecked.", "Vertical affinities and the other thresholds have no check of their own."], "check_of_the_search": "120 of these molecules, of up to 25 atoms, were drawn at random and calculated again from other starts, with twice the search. Of 63 main-group ones, 59 kept their ionisation energies and adiabatic affinity within 0.05 eV (about 0.5% of an ionisation energy), and in 1 a value changed by over 0.2 eV or only one search found the ion. Of 57 with a transition metal, 54 kept their ionisation energies and adiabatic affinity within 0.05 eV (about 0.5% of an ionisation energy), and in none a value changed by over 0.2 eV or only one search found the ion.", "check_in_a_second_code": "Psi4 1.11 repeated ωB97M-V's single points for 56 small molecules drawn at random, from its own first guess and with no search for the electronic state. Of 99 adiabatic ionisation energies and affinities, 88 agree within 0.02 eV (about 0.2% of an ionisation energy, or 1% of an affinity), and 9 differ by over 0.1 eV. In 8 of those Psi4's total energies are the higher, as they would be if it stopped in a higher state. The median difference is 0.3 meV. ", "doubts": ["Some of these results are doubtful; see the notes after them."], "ionisation": {"vertical_ionisation_energy": {"eV": {"ωB97M-V": 6.88, "PBE0-D3(BJ)": 6.77, "r²SCAN-D4": 6.9, "B2GP-PLYP-D3(BJ)": 7.25}, "agreement": "They agree on its sign, and span 0.48 eV (7% of ωB97M-V's).", "of_which_eV": {"spin–orbit": 0.0}}, "adiabatic_ionisation_energy": {"eV": {"ωB97M-V": 6.67, "PBE0-D3(BJ)": 6.62, "r²SCAN-D4": 6.8, "B2GP-PLYP-D3(BJ)": 7.29}, "agreement": "They agree on its sign, and span 0.67 eV (10% of ωB97M-V's).", "of_which_eV": {"zero-point": 0.01, "spin–orbit": 0.0}}, "the_ion's_relaxation_from_the_neutral's_structure_in_ωB97M-V_eV": -0.22, "the_orbital_that_is_emptied_in_ωB97M-V": {"percent_on": {"Fe 3d": 87, "C 2p": 8}, "rms_radius_Å": 1.1, "without_that_electron_it_is_a": "doublet"}}, "attachment": {"adiabatic_electron_affinity": {"the_ion_is": "rearranged", "eV": {"ωB97M-V": 0.97, "PBE0-D3(BJ)": 1.05, "r²SCAN-D4": 1.05, "B2GP-PLYP-D3(BJ)": 0.09}, "agreement": "They agree on its sign, and span 0.96 eV (99% of ωB97M-V's).", "of_which_eV": {"zero-point": 0.13, "spin–orbit": 0.0}}, "anion's_vertical_detachment_energy": {"the_ion_is": "rearranged", "eV": {"ωB97M-V": 1.14, "PBE0-D3(BJ)": 1.06, "r²SCAN-D4": 1.31, "B2GP-PLYP-D3(BJ)": 0.52}, "agreement": "They agree on its sign, and span 0.79 eV (69% of ωB97M-V's).", "of_which_eV": {"spin–orbit": 0.0}}, "the_extra_electron's_orbital_in_the_relaxed_anion_in_ωB97M-V": {"percent_on": {"Fe 3d": 84, "C 2p": 7, "Fe 4s": 6}, "rms_radius_Å": 1.2, "without_that_electron_it_is_a": "triplet"}, "notes": ["At the neutral's structure, FeCpEt(CO)⁻ isn't bound in these calculations, so no vertical affinity is given.", "FeCpEt(CO)⁻ has 1 stretched or broken Fe–C bond (3.12 Å) and 1 stretched or broken Fe–H bond (3.36 Å).", "A spectrum is unlikely to show the adiabatic value, since that form is so unlike the neutral, and a barrier may lie between them."]}, "breaking": {"a_threshold_is": "The least energy that an electron has to bring, for two parts at rest in their lowest forms. An ion can appear later than that, since no barrier or rate of breaking is calculated, and attachment happens only at the molecule's resonances, which aren't calculated either. A negative threshold means that the step gives out energy. To break a bond into neutrals or an ion pair, an electron usually has to excite the molecule first, which can take several eV more than the energy given. Only the breaks that are listed were calculated, and another, such as one within a ligand or the loss of H2 or HX, may need less.", "breaks": [{"parts": [{"species": "FeEt(CO)", "name": "carbonyl(ethyl)iron", "spins": {"FeEt(CO)": "quartet", "FeEt(CO)⁺": "triplet", "FeEt(CO)⁻": "triplet"}, "in_ωB97M-V_eV": {"adiabatic ionisation energy, to FeEt(CO)⁺ (rearranged)": 6.97, "adiabatic electron affinity": 0.91}, "notes": ["FeEt(CO)⁺ has 1 new Fe–H contact at a bonding distance (1.79 Å).", "In the search's def2-SVP, the lowest form with the neutral's bonds is a quintet 0.2 eV higher, which may not be a minimum."]}, {"species": "Cp", "name": "cyclopentadienyl radical", "spins": {"Cp": "doublet", "Cp⁺": "triplet", "Cp⁻": "singlet"}, "in_ωB97M-V_eV": {"adiabatic ionisation energy": 8.32, "adiabatic electron affinity": 1.78}}], "thresholds": [{"bond dissociation energy at 0 K": "FeCpEt(CO) → FeEt(CO) + Cp", "eV": {"ωB97M-V": 3.13, "PBE0-D3(BJ)": 2.88, "r²SCAN-D4": 3.56, "B2GP-PLYP-D3(BJ)": 3.61}, "agreement": "They agree on its sign, and span 0.73 eV (23% of ωB97M-V's).", "of_which_eV": {"zero-point": -0.28, "spin–orbit": 0.0}}, {"dissociative ionisation": "e⁻ + FeCpEt(CO) → FeEt(CO)⁺ (rearranged) + Cp + 2 e⁻", "eV": {"ωB97M-V": 10.1, "PBE0-D3(BJ)": 10.0, "r²SCAN-D4": 10.6, "B2GP-PLYP-D3(BJ)": 10.89}, "agreement": "They agree on its sign, and span 0.89 eV (9% of ωB97M-V's).", "of_which_eV": {"zero-point": -0.27, "spin–orbit": 0.0}, "dissociation_energy_of_FeCpEt(CO)⁺_into_these_in_ωB97M-V_eV": 3.43}, {"dissociative ionisation": "e⁻ + FeCpEt(CO) → FeEt(CO) + Cp⁺ + 2 e⁻", "eV": {"ωB97M-V": 11.45, "PBE0-D3(BJ)": 11.13, "r²SCAN-D4": 11.76, "B2GP-PLYP-D3(BJ)": 11.79}, "agreement": "They agree on its sign, and span 0.66 eV (6% of ωB97M-V's).", "of_which_eV": {"zero-point": -0.2, "spin–orbit": 0.0}, "dissociation_energy_of_FeCpEt(CO)⁺_into_these_in_ωB97M-V_eV": 4.78}, {"dissociative attachment": "e⁻ + FeCpEt(CO) → FeEt(CO)⁻ + Cp", "eV": {"ωB97M-V": 2.22, "PBE0-D3(BJ)": 2.04, "r²SCAN-D4": 2.58, "B2GP-PLYP-D3(BJ)": 3.28}, "agreement": "They agree on its sign, and span 1.24 eV (56% of ωB97M-V's).", "of_which_eV": {"zero-point": -0.31, "spin–orbit": 0.0}, "dissociation_energy_of_FeCpEt(CO)⁻_into_these_in_ωB97M-V_eV": 3.2}, {"dissociative attachment": "e⁻ + FeCpEt(CO) → FeEt(CO) + Cp⁻", "eV": {"ωB97M-V": 1.35, "PBE0-D3(BJ)": 1.15, "r²SCAN-D4": 1.88, "B2GP-PLYP-D3(BJ)": 1.77}, "agreement": "They agree on its sign, and span 0.73 eV (54% of ωB97M-V's).", "of_which_eV": {"zero-point": -0.27, "spin–orbit": 0.0}, "dissociation_energy_of_FeCpEt(CO)⁻_into_these_in_ωB97M-V_eV": 2.32}, {"ion pair": "e⁻ + FeCpEt(CO) → FeEt(CO)⁺ (rearranged) + Cp⁻ + e⁻", "eV": {"ωB97M-V": 8.32, "PBE0-D3(BJ)": 8.27, "r²SCAN-D4": 8.91, "B2GP-PLYP-D3(BJ)": 9.05}, "agreement": "They agree on its sign, and span 0.78 eV (9% of ωB97M-V's).", "of_which_eV": {"zero-point": -0.26, "spin–orbit": 0.0}}]}, {"parts": [{"species": "FeCp(CO)", "name": "carbonyl(cyclopentadienyl)iron", "spins": {"FeCp(CO)": "quartet", "FeCp(CO)⁺": "quintet", "FeCp(CO)⁻": "triplet"}, "in_ωB97M-V_eV": {"adiabatic ionisation energy": 6.94, "adiabatic electron affinity": 0.55}}, {"species": "C2H5", "name": "ethyl radical", "spins": {"C2H5": "doublet", "C2H5⁺": "singlet", "C2H5⁻": "singlet"}, "in_ωB97M-V_eV": {"adiabatic ionisation energy": 7.99, "adiabatic electron affinity": -0.24}}], "thresholds": [{"bond dissociation energy at 0 K": "FeCpEt(CO) → FeCp(CO) + C2H5", "eV": {"ωB97M-V": 1.69, "PBE0-D3(BJ)": 1.44, "r²SCAN-D4": 1.93, "B2GP-PLYP-D3(BJ)": 2.59}, "agreement": "They agree on its sign, and span 1.15 eV (68% of ωB97M-V's).", "of_which_eV": {"zero-point": -0.23, "spin–orbit": 0.0}}, {"dissociative ionisation": "e⁻ + FeCpEt(CO) → FeCp(CO)⁺ + C2H5 + 2 e⁻", "eV": {"ωB97M-V": 8.63, "PBE0-D3(BJ)": 8.51, "r²SCAN-D4": 9.35, "B2GP-PLYP-D3(BJ)": 9.43}, "agreement": "They agree on its sign, and span 0.92 eV (11% of ωB97M-V's).", "of_which_eV": {"zero-point": -0.25, "spin–orbit": 0.0}, "dissociation_energy_of_FeCpEt(CO)⁺_into_these_in_ωB97M-V_eV": 1.96}, {"dissociative ionisation": "e⁻ + FeCpEt(CO) → FeCp(CO) + C2H5⁺ + 2 e⁻", "eV": {"ωB97M-V": 9.69, "PBE0-D3(BJ)": 9.61, "r²SCAN-D4": 10.22, "B2GP-PLYP-D3(BJ)": 10.67}, "agreement": "They agree on its sign, and span 1.06 eV (11% of ωB97M-V's).", "of_which_eV": {"zero-point": -0.19, "spin–orbit": 0.0}, "dissociation_energy_of_FeCpEt(CO)⁺_into_these_in_ωB97M-V_eV": 3.02}, {"dissociative attachment": "e⁻ + FeCpEt(CO) → FeCp(CO)⁻ + C2H5", "eV": {"ωB97M-V": 1.15, "PBE0-D3(BJ)": 0.88, "r²SCAN-D4": 1.07, "B2GP-PLYP-D3(BJ)": 1.67}, "agreement": "They agree on its sign, and span 0.79 eV (69% of ωB97M-V's).", "of_which_eV": {"zero-point": -0.28, "spin–orbit": 0.0}, "dissociation_energy_of_FeCpEt(CO)⁻_into_these_in_ωB97M-V_eV": 2.12}, {"dissociative attachment": "e⁻ + FeCpEt(CO) → FeCp(CO) + C2H5⁻", "eV": {"ωB97M-V": 1.94, "PBE0-D3(BJ)": 1.83, "r²SCAN-D4": 2.37, "B2GP-PLYP-D3(BJ)": 2.93}, "agreement": "They agree on its sign, and span 1.10 eV (57% of ωB97M-V's).", "of_which_eV": {"zero-point": -0.27, "spin–orbit": 0.0}, "dissociation_energy_of_FeCpEt(CO)⁻_into_these_in_ωB97M-V_eV": 2.91}, {"ion pair": "e⁻ + FeCpEt(CO) → FeCp(CO)⁺ + C2H5⁻ + e⁻", "eV": {"ωB97M-V": 8.88, "PBE0-D3(BJ)": 8.9, "r²SCAN-D4": 9.79, "B2GP-PLYP-D3(BJ)": 9.77}, "agreement": "They agree on its sign, and span 0.91 eV (10% of ωB97M-V's).", "of_which_eV": {"zero-point": -0.29, "spin–orbit": 0.0}}]}, {"parts": [{"species": "FeCpEt", "name": "(cyclopentadienyl)(ethyl)iron", "spins": {"FeCpEt": "quintet", "FeCpEt⁺": "quartet", "FeCpEt⁻": "quartet"}, "in_ωB97M-V_eV": {"adiabatic ionisation energy": 7.32, "adiabatic electron affinity": 0.71}}, {"species": "CO", "name": "carbon monoxide", "spins": {"CO": "singlet", "CO⁺": "doublet"}, "in_ωB97M-V_eV": {"adiabatic ionisation energy": 14.21}, "notes": ["No form of CO⁻ was found that holds its electron and lies less than 1 eV above CO, in ωB97X-D3(BJ) and without zero-point energy."]}], "thresholds": [{"bond dissociation energy at 0 K": "FeCpEt(CO) → FeCpEt + CO", "eV": {"ωB97M-V": 0.64, "PBE0-D3(BJ)": 0.73, "r²SCAN-D4": 1.76, "B2GP-PLYP-D3(BJ)": 1.53}, "agreement": "They agree on its sign, and span 1.12 eV (175% of ωB97M-V's).", "of_which_eV": {"zero-point": -0.21, "spin–orbit": 0.0}}, {"dissociative ionisation": "e⁻ + FeCpEt(CO) → FeCpEt⁺ + CO + 2 e⁻", "eV": {"ωB97M-V": 7.96, "PBE0-D3(BJ)": 7.91, "r²SCAN-D4": 8.61, "B2GP-PLYP-D3(BJ)": 8.98}, "of_which_eV": {"zero-point": -0.04, "spin–orbit": 0.0}}, {"dissociative ionisation": "e⁻ + FeCpEt(CO) → FeCpEt + CO⁺ + 2 e⁻", "eV": {"ωB97M-V": 14.85, "PBE0-D3(BJ)": 14.7, "r²SCAN-D4": 15.6, "B2GP-PLYP-D3(BJ)": 15.55}, "agreement": "They agree on its sign, and span 0.90 eV (6% of ωB97M-V's).", "of_which_eV": {"zero-point": -0.2, "spin–orbit": 0.0}, "dissociation_energy_of_FeCpEt(CO)⁺_into_these_in_ωB97M-V_eV": 8.18}, {"dissociative attachment": "e⁻ + FeCpEt(CO) → FeCpEt⁻ + CO", "eV": {"ωB97M-V": -0.08, "PBE0-D3(BJ)": 0.23, "r²SCAN-D4": 1.07, "B2GP-PLYP-D3(BJ)": 1.64}, "agreement": "They disagree on its sign, and span 1.72 eV (2150% of ωB97M-V's).", "of_which_eV": {"zero-point": -0.29, "spin–orbit": 0.0}, "dissociation_energy_of_FeCpEt(CO)⁻_into_these_in_ωB97M-V_eV": 0.9}, {"ion pair": "e⁻ + FeCpEt(CO) → FeCpEt⁻ + CO⁺ + e⁻", "eV": {"ωB97M-V": 14.14, "PBE0-D3(BJ)": 14.2, "r²SCAN-D4": 14.91, "B2GP-PLYP-D3(BJ)": 15.67}, "agreement": "They agree on its sign, and span 1.53 eV (11% of ωB97M-V's).", "of_which_eV": {"zero-point": -0.28, "spin–orbit": 0.0}}]}], "notes": ["In ωB97M-V the lowest dissociative ionisation here is e⁻ + FeCpEt(CO) → FeCpEt⁺ + CO + 2 e⁻, at 7.96 eV. It's the lowest in the other methods too.", "In ωB97M-V the lowest dissociative attachment here is e⁻ + FeCpEt(CO) → FeCpEt⁻ + CO, at -0.08 eV. It's the lowest in the other methods too."]}, "structures": [{"species": "FeCpEt(CO)", "spin": "singlet", "spins_relaxed": ["singlet", "triplet"], "electronic_energies_of_other_low_spins_over_this_one_eV": {"triplet": {"ωB97M-V": 0.06, "PBE0-D3(BJ)": -0.03, "r²SCAN-D4": 0.27, "B2GP-PLYP-D3(BJ)": 0.54}}, "in_ωB97X-D3(BJ)": {"parts": [{"part": "Fe", "count": 1, "Hirshfeld_charge_e": 0.04}, {"part": "Cp", "count": 1, "distances_Å": {"Fe–C": [2.071, 2.08, 2.082, 2.093, 2.094]}, "Hirshfeld_charge_e": 0.03}, {"part": "Et", "count": 1, "distances_Å": {"Fe–C": 1.956}, "Hirshfeld_charge_e": -0.03}, {"part": "CO", "count": 1, "distances_Å": {"Fe–C": 1.769}, "Hirshfeld_charge_e": -0.04}], "angles_degrees": {"C–Fe–C": [92], "C–Fe–Cp": [127, 129]}, "zero_point_energy_eV": 4.362, "atoms_Å": "Fe 0.000 0.000 0.000; C 0.109 -1.468 1.470; C 0.755 -0.282 1.920; C 1.830 0.003 1.017; C 1.842 -0.994 0.013; C 0.761 -1.904 0.286; H -0.764 -1.935 1.923; H 0.478 0.307 2.794; H 2.507 0.855 1.077; H 2.533 -1.054 -0.827; H 0.496 -2.779 -0.306; C -1.083 1.830 0.270; C -1.835 0.551 0.394; H -0.924 2.386 1.204; H -1.421 2.508 -0.527; H 0.044 1.655 -0.118; H -2.634 0.395 -0.340; H -2.170 0.302 1.408; C -0.367 -0.223 -1.716; O -0.590 -0.441 -2.820"}}, {"species": "FeCpEt(CO)⁺", "spin": "doublet", "⟨S²⟩_in_ωB97M-V": 0.79, "spins_relaxed": ["doublet", "quartet"], "electronic_energies_of_other_low_spins_over_this_one_eV": {"quartet": {"ωB97M-V": 0.45, "PBE0-D3(BJ)": 0.31, "r²SCAN-D4": 0.63, "B2GP-PLYP-D3(BJ)": 0.73}}, "starts_relaxed": {"by the learned potential": 60, "by DFT": 4}, "in_ωB97X-D3(BJ)": {"parts": [{"part": "Fe", "count": 1, "Hirshfeld_charge_e": 0.2, "Hirshfeld_spin": 1.07}, {"part": "Cp", "count": 1, "distances_Å": {"Fe–C": [2.074, 2.083, 2.106, 2.119, 2.146]}, "Hirshfeld_charge_e": 0.39, "Hirshfeld_spin": -0.03}, {"part": "Et", "count": 1, "distances_Å": {"Fe–C": 1.968}, "Hirshfeld_charge_e": 0.24, "Hirshfeld_spin": -0.05}, {"part": "CO", "count": 1, "distances_Å": {"Fe–C": 1.856}, "Hirshfeld_charge_e": 0.16, "Hirshfeld_spin": 0.01}], "angles_degrees": {"C–Fe–C": [86], "C–Fe–Cp": [125, 126]}, "zero_point_energy_eV": 4.371, "atoms_Å": "Fe 0.000 0.000 0.000; C -0.214 -1.506 1.513; C 0.582 -0.434 1.991; C 1.736 -0.316 1.148; C 1.633 -1.287 0.125; C 0.401 -2.008 0.333; H -1.154 -1.854 1.939; H 0.363 0.188 2.860; H 2.537 0.416 1.268; H 2.345 -1.462 -0.682; H 0.028 -2.825 -0.285; C -1.173 1.834 0.301; C -1.885 0.525 0.213; H -1.251 2.339 1.273; H -1.384 2.524 -0.527; H -0.006 1.731 0.232; H -2.570 0.402 -0.632; H -2.328 0.166 1.146; C -0.414 -0.262 -1.791; O -0.693 -0.477 -2.862"}}, {"species": "FeCpEt(CO)⁻", "spin": "doublet", "⟨S²⟩_in_ωB97M-V": 0.81, "spins_relaxed": ["doublet", "quartet"], "electronic_energies_of_other_low_spins_over_this_one_eV": {"quartet": {"ωB97M-V": 0.4, "PBE0-D3(BJ)": 0.29, "r²SCAN-D4": 0.79, "B2GP-PLYP-D3(BJ)": 0.08}}, "starts_relaxed": {"by the learned potential": 56, "by DFT": 6}, "in_ωB97X-D3(BJ)": {"parts": [{"part": "Fe", "count": 1, "Hirshfeld_charge_e": -0.01, "Hirshfeld_spin": 1.14}, {"part": "Cp", "count": 1, "distances_Å": {"Fe–C": [2.141, 2.16, 2.17, 2.188, 2.213]}, "Hirshfeld_charge_e": -0.37, "Hirshfeld_spin": 0.02}, {"part": "Et", "count": 1, "distances_Å": {"Fe–C": 2.014}, "Hirshfeld_charge_e": -0.33, "Hirshfeld_spin": 0.0}, {"part": "CO", "count": 1, "distances_Å": {"Fe–C": 1.714}, "Hirshfeld_charge_e": -0.29, "Hirshfeld_spin": -0.15}], "angles_degrees": {"C–Fe–C": [96], "C–Fe–Cp": [129, 134]}, "zero_point_energy_eV": 4.237, "atoms_Å": "Fe 0.000 0.000 0.000; C 0.905 1.593 1.107; C -0.419 2.009 0.760; C -1.333 1.116 1.369; C -0.576 0.136 2.087; C 0.807 0.447 1.953; H 1.829 2.069 0.775; H -0.677 2.844 0.107; H -2.419 1.141 1.273; H -0.992 -0.701 2.649; H 1.636 -0.101 2.403; C 0.932 -0.615 -2.911; C 1.144 0.221 -1.643; H 1.025 -1.695 -2.699; H -0.083 -0.469 -3.321; H 1.650 -0.381 -3.728; H 2.177 0.055 -1.267; H 1.101 1.299 -1.907; C -0.833 -1.400 -0.533; O -1.439 -2.354 -0.859"}}], "notes_on_the_results": {"doubts": ["ωB97M-V lies 0.30 eV outside the other functionals' range for e⁻ + FeCpEt(CO) → FeCpEt⁻ + CO, so the main value is unsure. In smaller compounds of transition metals where it did so, CCSD(T) usually lay towards the others.", "The double hybrid lies 0.89 eV outside the other functionals' range for the adiabatic electron affinity (and over 0.6 eV for 3 thresholds). Either side may be wrong, as where one determinant describes a species badly.", "The methods disagree on the spin of FeCpEt(CO): the triplet is lower in PBE0-D3(BJ), by up to 0.03 eV. The relaxed FeCpEt(CO) is taken as the singlet in every method.", "In the reference determinant of B2GP-PLYP-D3(BJ), FeCpEt(CO)⁺ is a mixture of spins (⟨S²⟩ is 1.13, against 0.75 for a pure doublet), which makes B2GP-PLYP-D3(BJ) less sure.", "In the reference determinant of B2GP-PLYP-D3(BJ), FeCpEt(CO)⁻ is a mixture of spins (⟨S²⟩ is 1.41, against 0.75 for a pure doublet), which makes B2GP-PLYP-D3(BJ) less sure.", "In the reference determinant of B2GP-PLYP-D3(BJ), FeEt(CO) is a mixture of spins (⟨S²⟩ is 4.11, against 3.75 for a pure quartet), which makes B2GP-PLYP-D3(BJ) less sure.", "The quintet of FeEt(CO)⁺ lies too close to its triplet to be sure of its spin.", "In ωB97M-V, FeEt(CO)⁺ is a mixture of spins (⟨S²⟩ is 2.17, against 2.00 for a pure triplet), and no energy is corrected for that.", "In ωB97M-V, FeEt(CO)⁻ is a mixture of spins (⟨S²⟩ is 2.58, against 2.00 for a pure triplet), and no energy is corrected for that.", "In the reference determinant of B2GP-PLYP-D3(BJ), FeCp(CO) is a mixture of spins (⟨S²⟩ is 4.20, against 3.75 for a pure quartet), which makes B2GP-PLYP-D3(BJ) less sure.", "The methods disagree on the spin of FeCp(CO)⁺: the triplet is lower in r²SCAN-D4, by up to 0.03 eV. The relaxed FeCp(CO)⁺ is taken as the quintet in every method.", "In ωB97M-V, FeCp(CO)⁻ is a mixture of spins (⟨S²⟩ is 2.39, against 2.00 for a pure triplet), and no energy is corrected for that.", "The doublet of FeCpEt⁺ lies too close to its quartet to be sure of its spin.", "In the reference determinant of B2GP-PLYP-D3(BJ), FeCpEt⁺ is a mixture of spins (⟨S²⟩ is 4.31, against 3.75 for a pure quartet), which makes B2GP-PLYP-D3(BJ) less sure.", "FeCpEt⁺ keeps 1 imaginary mode, of up to 95i cm⁻¹, which pushing the atoms that way didn't remove.", "In the reference determinant of B2GP-PLYP-D3(BJ), FeCpEt⁻ is a mixture of spins (⟨S²⟩ is 4.71, against 3.75 for a pure quartet), which makes B2GP-PLYP-D3(BJ) less sure.", "In B2GP-PLYP-D3(BJ), FeCpEt⁻ slid away from the electronic state that it started in.", "In the reference determinant of B2GP-PLYP-D3(BJ), FeCpEt(CO)⁺ at the neutral's structure is a mixture of spins (⟨S²⟩ is 1.06, against 0.75 for a pure doublet), which makes B2GP-PLYP-D3(BJ) less sure."]}, "run_times": ["ωB97X-D3(BJ) relaxations of a neutral species, with its vibrations, and its single points in four functionals and with spin–orbit coupling, and its ions at that structure, its Hartree–Fock orbitals and its dipole in small fields, in PySCF, 3 runs (13 to 20 atoms): 1,672 to 2,529 s each on 8 vCPUs (AMD EPYC).", "search over the ions' shapes, conformers and spins, with the learned potential OrbMol-v2, 6 runs (7 to 20 atoms): 28 to 291 s each on 4 vCPUs (AMD EPYC).", "ωB97X-D3(BJ) relaxations of a cation, with its vibrations, and its single points in four functionals and with spin–orbit coupling, in PySCF, 3 runs (13 to 20 atoms): 1,836 to 2,251 s each on 8 vCPUs (AMD EPYC).", "ωB97X-D3(BJ) relaxations of an anion, with its vibrations, and its single points in four functionals and with spin–orbit coupling, in PySCF, 3 runs (13 to 20 atoms): 1,935 to 3,747 s each on 8 vCPUs (AMD EPYC).", "search over shapes, conformers and spins, with the learned potential OrbMol-v2, 3 runs (10 to 18 atoms): 59 to 100 s each on 4 vCPUs (AMD EPYC).", "ωB97X-D3(BJ) relaxations of a neutral species, with its vibrations, and its single points in four functionals and with spin–orbit coupling, and its ions at that structure, its Hartree–Fock orbitals and its dipole in small fields, in PySCF, 4 runs (2 to 10 atoms): 21 to 2,004 s each on 4 vCPUs (AMD EPYC).", "ωB97X-D3(BJ) relaxations of a cation, with its vibrations, and its single points in four functionals and with spin–orbit coupling, in PySCF, 4 runs (2 to 10 atoms): 26 to 1,787 s each on 4 vCPUs (AMD EPYC).", "ωB97X-D3(BJ) relaxations of an anion, with its vibrations, and its single points in four functionals and with spin–orbit coupling, in PySCF, 3 runs (7 to 10 atoms): 101 to 1,593 s each on 4 vCPUs (AMD EPYC, Intel Xeon).", "ωB97X-D3(BJ) relaxations of an anion, in PySCF (2 atoms): 14 s on 4 vCPUs (AMD EPYC)."]}